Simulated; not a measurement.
{"step": "Mo(NH2)Br3* → Mo(NH2)Br2* + Br*", "face": "β-Mo₂N(001)", "about": "Part of a network of reactions for the thermal atomic layer deposition of Mo2N on itself. The slab was cut from the crystal at rev-vdW-DF2's lattice (a = 4.244, c = 7.987 Å), and is 10.3 Å thick, with its lowest 67% of atoms held and Mo and N outermost. In rev-vdW-DF2 it had the lowest surface energy of 12 endings with the film's own formula, of 8 low-index faces that aren't polar, each in its smallest cell. In rev-vdW-DF2's tests of this slab with Cl, CO and an adatom, a finer k-mesh than the energies' moved an energy of adsorption by up to 0.03 eV (1.3%), a wider cell (where the site was the same) by 0.01 eV (0.4%), and more held layers by 0.01 eV (0.6%), where the percentages are of those energies' mean size. In rev-vdW-DF2 3.5% of the bulk crystal's phonon modes are imaginary, down to 125i cm⁻¹, so it may distort, though this slab didn't. By that functional's static energies this ending would take up more N wherever the film is stable, so a lone fragment here binds to a face that would probably be partly covered. Vibrations are taken on a rigid slab, so by the reduced mass the stretch of a bond to one of its N, other than H's, can be a quarter or more too low. The film is taken to be this form of the crystal, though it may grow in another, or be amorphous.", "method": "Plane-wave PAW DFT in our DFT code. rev-vdW-DF2 made the structures and vibrations, from starts that learned potentials proposed, and r²SCAN+rVV10, optB88-vdW and RPBE are single points on those structures. optB88-vdW is close kin to rev-vdW-DF2, so their agreement shows little, and RPBE has no dispersion, so it binds large fragments too weakly. A star marks what is adsorbed. Each fragment is alone in its cell on a clean face, where a film that grows is crowded and rough. Energies are electronic, with no zero-point energy unless they say so. The slab is Mo72N36, with its lowest 72 atoms held, in a cell of 1.08 nm² by 25 Å, with a dipole correction. Its k-mesh is 2×2 shifted for structures and 3×3 shifted for energies, which are extrapolated from a Gaussian smearing of 0.2 eV. Each energy had a search for lower electronic states. rev-vdW-DF2's also tested for a magnet, and the other methods have spin only where it found one. Wavenumbers are with the slab held still, so by the reduced mass the stretch of a bond to one of its atoms is too low, by up to about half where that atom is much the lighter. Reactants and products are each at their lowest found, and apart, from runs that aren't among those timed here. Atoms count as bonded within 1.22 times the sum of their covalent radii plus 0.1 Å, and hollows of different stacking aren't told apart.", "search": "The learned potential PET-MAD began 18 scans and 40 guesses with the bonds half made, and refined the lowest, which it also tried at 24 other places. Another learned potential climbed from 32 copies of the lowest tops. DFT tried 4 of the lowest paths, and a lower one may exist. Moves between sites and conformers are taken to be faster than the step. One calculator jumped between all these structures, which is the likely cause of any warning on its trajectory's energy.", "known_errors": ["Against 15 barriers of small molecules on Ru, Rh, Ir and NiAl, derived from measurements (three are those of functionals that match molecular beams, one of them RPBE), the mean absolute error was 0.41 eV (46% of the mean size) in rev-vdW-DF2, 0.50 (55%) in r²SCAN+rVV10, 0.35 (39%) in optB88-vdW and 0.16 (18%) in RPBE. On average rev-vdW-DF2 put the 7 from the gas 0.56 eV (77%) too low, the 5 splittings on the surface 0.29 eV (31%) too low and the 3 recombinations 0.28 eV (22%) too high. In rev-vdW-DF2, 29 differences between them of over 0.2 eV (0.87 on average) were 58% off, and 86% had the right sign. So rev-vdW-DF2 missed our pass mark (0.2 eV and 25%, with differences under 50% off and 85% right in sign). RPBE met it. Trends between faces are barely tested. No measured case had a halogen, a precursor or a large ligand, or was on Mo or a silicide.", "In all 26 whole reactions that were checked against tabulated enthalpies (of metal halides, carbonyls and RuO₄), all four methods put the way from the gaseous precursor to the film too far uphill, by a mean 1.6 to 1.9 eV a molecule (47% to 57% of the mean size). Their spread doesn't show this error, and how it's shared among the steps is unknown.", "A random 162 steps were searched again on PET-MAD alone, about three times as hard and from another seed. In rev-vdW-DF2 its top was over 0.1 eV lower (about 14% of a typical barrier) in 24, and that much higher in 11. Only 10 of the lower ones were converged saddles that lead to the products, and those were at most 0.5 eV lower.", "As a test of the program alone, VASP made r²SCAN+rVV10 single points on the same structures for 1099 steps of smaller fragments without spin. Its barriers differed from our DFT code's by a mean 0.004 eV (0.6% of their mean size), and by at most 0.03."], "outcome": "The top is a saddle that was converged on DFT's forces, with a negative curvature along its mode. DFT relaxations from its two sides gave the structures before and after it. Those could stop at 0.05 eV/Å, so either may be a shelf and no true minimum.", "top_above_the_reactants_eV": {"rev-vdW-DF2": 0.4, "r²SCAN+rVV10": 0.71, "optB88-vdW": 0.36, "RPBE": 0.49, "range": "0.35 eV, 71% of their mean size (0.35 eV without RPBE)"}, "reaction_energy_eV": {"rev-vdW-DF2": 0.02, "r²SCAN+rVV10": 0.24, "optB88-vdW": -0.01, "RPBE": 0.26, "range": "0.27 eV, 204% of their mean size (0.25 eV without RPBE)", "signs": "too near zero to tell"}, "rates": {"about": "By transition-state theory, at kT/h over the highest in free energy of the top and the two sides, with no tunnelling, diffusion or count of equivalent paths. Where two fragments meet, a constant is per site, and is to be multiplied by both coverages. The adsorbate's atoms vibrate harmonically on a rigid slab, with imaginary modes and those under 50 cm⁻¹ raised to that, which understates the entropy of what is loosely bound.", "°C": [200, 300, 400], "forward": {"rev-vdW-DF2_zero_point_change_to_the_top_eV": -0.02, "rev-vdW-DF2_prefactor_over_the_top_at_300_°C_per_s": "6.6e+12", "log10_rate_constant_per_s": {"rev-vdW-DF2": [8.8, 9.5, 10.0], "r²SCAN+rVV10": [5.4, 6.7, 7.7], "optB88-vdW": [9.1, 9.8, 10.3], "RPBE": [7.8, 8.7, 9.3], "range": [3.7, 3.1, 2.6], "range_without_RPBE": [3.7, 3.1, 2.6]}}, "backward": {"rev-vdW-DF2_zero_point_change_to_the_top_eV": 0.0, "rev-vdW-DF2_prefactor_over_the_top_at_300_°C_per_s": "1.3e+12", "log10_rate_constant_per_s": {"rev-vdW-DF2": [8.2, 8.9, 9.4], "r²SCAN+rVV10": [7.1, 8.0, 8.6], "optB88-vdW": [8.2, 8.9, 9.4], "RPBE": [9.7, 10.1, 10.4], "range": [2.6, 2.1, 1.8], "range_without_RPBE": [1.1, 0.9, 0.8]}}}, "in_rev-vdW-DF2": {"apart": {"Mo(NH2)Br3*": "Mo to 4 Mo; Br to 1 Mo (×3); N to 1 Mo", "Mo(NH2)Br2*": "Mo to 3 Mo and 1 N; Br to 2 Mo; Br to 1 Mo; N to 1 Mo", "Br*": "Br to 4 Mo"}, "along_the_path": {"before": {"eV_against_the_top_on_the_structures_mesh": -0.36, "parting_Mo1–Br4_Å": 2.6, "bonded": "Mo to 4 Mo; Br to 1 Mo (×3); N to 1 Mo"}, "top": {"eV_against_the_top_on_the_structures_mesh": 0.0, "parting_Mo1–Br4_Å": 3.46, "bonded": "Mo to 4 Mo; Br to 1 Mo (×2); Br to 2 Mo; N to 1 Mo"}, "after": {"eV_against_the_top_on_the_structures_mesh": -0.05, "parting_Mo1–Br4_Å": 3.91, "bonded": "Mo to 4 Mo; Br to 1 Mo (×2); Br to 4 Mo; N to 1 Mo"}}, "at_the_top": {"bonds_to_the_slab_Å": {"Mo1–Mo(s)": [2.48, 2.85, 2.89, 3.03], "Br2–Mo(s)": [2.67], "Br3–Mo(s)": [2.67], "Br4–Mo(s)": [2.71, 2.79], "N5–Mo(s)": [2.11]}, "own_bonds_Å": {"Mo1–Br2": 2.55, "Mo1–Br3": 2.56, "Mo1–N5": 2.16, "N5–H6": 1.03, "N5–H7": 1.03}, "bader_charge_e": -1.22, "bader_charges_e": {"Mo1": 0.79, "Br2": -0.52, "Br3": -0.52, "Br4": -0.54, "N5": -1.15, "H6": 0.36, "H7": 0.36}, "work_function_eV": {"clean": 4.15, "with_it": 4.12}, "d_band_centre_of_the_bonded_atoms_when_clean_eV": -0.31, "largest_move_of_a_slab_atom_Å": 0.24, "wavenumbers_cm-1": "31i 49 58 63 66 98 111 124 133 141 174 210 238 399 461 643 741 750 1483 3319 3407", "structure_Å": "Mo1 0.00 0.00 1.70; Br2 -1.79 1.69 2.38; Br3 1.70 -1.79 2.40; Br4 2.25 2.63 1.87; N5 -1.49 -1.55 1.90; H6 -1.15 -2.40 2.36; H7 -2.34 -1.23 2.38; Mo(s) -1.64 -1.68 -0.20; Mo(s) 1.20 1.15 -0.14; Mo(s) -1.72 1.20 -0.24; Mo(s) 1.26 -1.73 -0.23; Mo(s) 1.39 4.22 -0.25"}}, "doubts": ["Some of these results are doubtful; see the notes after them."], "notes_on_the_results": {"doubts": ["Mo(NH2)Br3* has a moment in r²SCAN+rVV10 that differs from rev-vdW-DF2's by over 2 μB, so that energy may include the slab's own magnetism."]}, "run_times": ["a search for a fragment's poses with the learned potential PET-MAD (115 atoms): 1,118 s on 16 vCPUs (Intel Xeon).", "a search for a step's saddles with the learned potential PET-MAD (115 atoms): 402 s on 16 vCPUs (AMD EPYC).", "rev-vdW-DF2 search for a saddle and its ends in our DFT code, with the learned potential PET-MAD choosing the steps, 2 runs (115 atoms): 2,278 to 4,360 s each on 16 vCPUs (AMD EPYC, Intel Xeon).", "rev-vdW-DF2 relaxation of a slab in our DFT code (108 atoms): 56 s on 16 vCPUs (AMD EPYC).", "rev-vdW-DF2 single point on a slab in our DFT code, with a search for lower electronic states, 3 runs (108 to 115 atoms): 35 to 696 s each on 16 vCPUs (AMD EPYC, Intel Xeon).", "r²SCAN+rVV10 single point on a slab in our DFT code, with a search for lower electronic states, 2 runs (108 to 115 atoms): 332 to 667 s each on 16 vCPUs (Intel Xeon).", "optB88-vdW single point on a slab in our DFT code, with a search for lower electronic states, 2 runs (108 to 115 atoms): 134 to 247 s each on 16 vCPUs (Intel Xeon).", "RPBE single point on a slab in our DFT code, with a search for lower electronic states, 2 runs (108 to 115 atoms): 62 to 180 s each on 16 vCPUs (AMD EPYC, Intel Xeon).", "searches for saddles and their ends with a learned potential, and not DFT (115 atoms): 12 s on one shared H100.", "rev-vdW-DF2 force constants of an adsorbate by finite differences in our DFT code, 2 runs (115 atoms): 379 to 845 s each on 16 vCPUs (AMD EPYC, Intel Xeon)."]}